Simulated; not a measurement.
{"formula": "MgSbS2Br", "space_group": "C2/m", "property": "refractive index and optical absorption", "method": {"name": "r²SCAN+rVV10 by independent particles, moved to HSE06's gap, without excitons, local fields, phonons or spin–orbit coupling", "program": "dft", "known_error": "In our tests on 54 crystals with direct gaps over 1.2 eV, it missed the refractive index measured below the gap by 3% on average, while Abbe numbers were about a quarter too high, and absorption near the edge was often only half the measured."}, "notes": ["Local fields would lower the index and the absorption most for light polarised perpendicular to its layers. In our tests on four layered semiconductors, that index less the one within the layers was 0.2 to 0.6 too high, so a large birefringence may be half the real one, and a small one many times too small or of the wrong sign. If p, d or f levels of Sb form a band edge, spin–orbit coupling mixes them, which can brighten a weak or forbidden transition, though not one that parity forbids, and can shrink the spread between polarisations.", "The onsets share the error of HSE06's gap. In our tests on 150 semiconductors to which it gave 1 to 4 eV, HSE06 missed the measured gap by 0.3 eV on average, and was up to about 1 eV too narrow in ionic ones.", "Coordinates of k are in the reciprocal axes of the conventional cell.", "The remaining notes are on the crystal's structure and ground state.", "The gap in r²SCAN+rVV10 is typically 20 to 30% too narrow, by our tests."], "structure": {"cell": {"a": 12.613, "b": 3.835, "c": 9.605, "beta": 91.29}, "sites": [["Mg", "2a", 0, 0, 0], ["Mg", "2c", 0, 0, 0.5], ["Sb", "4i", 0.2926, 0, 0.1909], ["S", "4i", 0.0736, 0, 0.7568], ["S", "4i", 0.3608, 0, 0.9508], ["Br", "4i", 0.3671, 0, 0.5674]], "relaxed_in": "r²SCAN+rVV10", "starting_structure": "a calculated one, made by putting other elements into a structure from the Materials Project or the Crystallography Open Database and relaxing it with the learned potential PET-OMat"}, "values": {"refractive_index_at_long_wavelengths": 2.61, "electronic_permittivity": 6.82, "refractive_index_at_589_nm": 2.83, "refractive_index_at_589_nm_by_polarisation": {"at 36° from c": 2.55, "at 38° from a": 2.94, "along b": 2.98}, "birefringence_at_long_wavelengths": 0.312, "birefringence_at_589_nm": 0.43, "abbe_number": null, "onset_of_direct_absorption_at_1_per_μm_eV": 2.75, "onset_above_band_gap_eV": 0.12, "onset_of_direct_absorption_at_10_per_μm_eV": 3.4, "direct_absorption_at_589_nm_per_μm": 0, "efficiency_of_an_ideal_solar_cell_0.5_μm_thick_by_direct_absorption_percent": 7.5}, "ground_state": {"method": "r²SCAN+rVV10", "program": "dft", "energy_above_hull_meV_per_atom": 0, "magnetic_order": "none"}, "notes_on_the_results": {"notes": ["Every transition is moved up by 0.47 eV, which makes the least direct gap 2.69 eV, as in HSE06. The band gap in HSE06 is 2.63 eV, and without phonons nothing is absorbed between the two.", "The transition across r²SCAN+rVV10's least direct gap, at a point near k = (0.16, 0, 0.48), is weak: its Kane energy 2|p|²/m is 0.05 eV, as a mean over polarisations. The first transition at that point whose mean Kane energy is 1 eV or more lies 0.19 eV higher.", "Some polarisation reaches 1 per μm at 2.73 eV, and at 3.26 eV all of them do, a spread of 0.53 eV. The first polarisation lies at 35° from a and the last at 31° from c, 87° apart.", "Up to 10 eV, the mean ε₂, smoothed by 0.1 eV, has peaks of 14 at 4.7 eV and 6.1 at 8.5 eV.", "The mean index rises by 0.2180 from 656 to 486 nm, for an Abbe number of 8.4, which doesn't count, since the crystal absorbs at or near those wavelengths.", "Sunlight (AM1.5G) offers 4.7 mA/cm² above the band gap of 2.63 eV, of which a film 500 nm thick on a mirror, with no reflection at its front, absorbs 3.5 by direct transitions. With only the radiative loss of a perfect absorber with that gap, a film's efficiency would be 7.5%."]}, "run_times": {"this_property": ["HSE06 single point with band energies (10 atoms, 48 k-points, bands at 3 k-points): 17 s on 16 vCPUs (AMD EPYC).", "r²SCAN+rVV10 single point with independent-particle optics (10 atoms, 80 k-points, 40-point k-mesh for the optics, 88 bands, k·p interpolation between the k-points): 30 s on 4 vCPUs (AMD EPYC).", "r²SCAN+rVV10 single point with independent-particle optics (10 atoms, 80 k-points, 1 k-point for the optics, 18 empty bands): 20 s on 4 vCPUs (AMD EPYC).", "Together these used 7.9 vCPU-minutes."]}}